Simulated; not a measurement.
{"step": "HCOOH* → HCOO* + H*", "covered_by": "hfac*, 3 in the cell, or 1.6 a nm²", "abbreviations": {"hfac": "hexafluoroacetylacetonate, C5HO2F6"}, "face": "Ir(211)", "about": "Part of a network of reactions for the thermal atomic layer deposition of Ir on itself. The slab was cut from the crystal at rev-vdW-DF2's lattice (a = 3.859 Å), and is 8.5 Å thick, with its lowest 50% of atoms held. It has (111) terraces three atoms wide, between (100) steps. In rev-vdW-DF2's tests of this slab with Cl, CO and an adatom, a finer k-mesh than the energies' moved an energy of adsorption by up to 0.008 eV (0.4%), a wider cell (where the site was the same) by 0.009 eV (0.5%), and more held layers by 0.02 eV (1.2%), where the percentages are of those energies' mean size.", "method": "Plane-wave PAW DFT in our DFT code. rev-vdW-DF2 made the structures and vibrations, from starts that learned potentials proposed, and r²SCAN+rVV10, optB88-vdW and RPBE are single points on those structures. optB88-vdW is close kin to rev-vdW-DF2, so their agreement shows little. RPBE has no dispersion, so it binds large fragments too weakly, to the slab and to each other. A star marks what is adsorbed. Energies are electronic, with no zero-point energy unless they say so. PET-MAD ran with D3 dispersion. The slab is Ir120, with its lowest 60 atoms held, in a cell of 1.82 nm² by 27.5 Å, with a dipole correction. Its k-mesh is 2×2 shifted for structures and 2×2 shifted for energies, which are extrapolated from a Gaussian smearing of 0.2 eV. Each energy had a search for lower electronic states. rev-vdW-DF2's also tested for a magnet, and the other methods have spin only where it found one. In a bond or a structure the slab's atoms are marked (s) and the layer's (l), and z is from the slab's highest atom under the layer alone. Atoms count as bonded within 1.22 times the sum of their covalent radii plus 0.1 Å, and hollows of different stacking aren't told apart. Wavenumbers are with the slab held still, so by the reduced mass the stretch of a bond to one of its atoms is too low, by up to about half where that atom is much the lighter. The layer is held still too, so the stretch of a heavy atom's bond to one of its light atoms can be several times too low. The layer's copies are spectators, and whatever the equation names is added to them. Every structure has that same count, which stay whole on the slab but are arranged anew, and its energy is taken against the layer alone, as its own search arranged it, which needn't be the lowest way. What is added can squeeze the spectators into the rest of a small cell, which can cost more than on a wide face at this coverage. Only a metal atom that is added, bare or in a complex, may bond to spectators, and not if one of its ligands is their like. Any other bond to one counts as another species, and so as another step. Whether such a layer would form, or last at a process's temperature, isn't tested here. Each reactant and product is at its lowest found, in a cell of its own with the whole layer.", "the_layer_alone_in_rev-vdW-DF2": {"copies_by_their_bonds": {"C to 1 Ir (×2); O to 1 Ir (×2)": 2, "C to 1 Ir (×2); O to 1 Ir": 1}}, "search": "The learned potential PET-MAD began 18 scans and 40 guesses with the bonds half made, tried tops in 64 further arrangements of the spectators, and refined the lowest. DFT tried 3 of its lowest paths, and a lower one may exist. Moves between sites, of the spectators too, are taken to be faster than the step.", "known_errors": ["Against 15 barriers of small molecules on Ru, Rh, Ir and NiAl, derived from measurements (three are those of functionals that match molecular beams, one of them RPBE), the mean absolute error was 0.41 eV (46% of the mean size) in rev-vdW-DF2, 0.50 (55%) in r²SCAN+rVV10, 0.35 (39%) in optB88-vdW and 0.16 (18%) in RPBE. On average rev-vdW-DF2 put the 7 from the gas 0.56 eV (77%) too low, the 5 splittings on the surface 0.29 eV (31%) too low and the 3 recombinations 0.28 eV (22%) too high. In rev-vdW-DF2, 29 differences between them of over 0.2 eV (0.87 on average) were 58% off, and 86% had the right sign. So rev-vdW-DF2 missed our pass mark (0.2 eV and 25%, with differences under 50% off and 85% right in sign). RPBE met it. Trends between faces are barely tested. No measured case had a halogen, a precursor or a large ligand, or was on Mo or a silicide.", "That check is of clean faces. Among spectators only two values were checked, water's binding among O on Ru and CO's barrier to burning among O on Rh (with 0.44 of a layer, against the measured 0.5), and the mean absolute error was 0.18 eV (20% of the mean size) in rev-vdW-DF2, 0.33 (37%) in r²SCAN+rVV10, 0.18 (21%) in optB88-vdW and 0.27 (30%) in RPBE. These are too few for a pass.", "A lower arrangement may exist. A fragment that is no step's reactant has seldom had such a start.", "Of 161 random states and tops on covered faces, a search twice as long from another seed found one lower by over 0.1 eV for 29 (18%), by 1.12 eV at most, and only a higher one for 25. It found one for 1 of the 2 that had none.", "In 14 random cases with no spin in the narrower cells, VASP's r²SCAN+rVV10 gave the saddles' heights over their two ends within 0.008 eV of this program's on average (1.0% of their mean size), and 0.04 eV at worst."], "outcome": "The top is a saddle that was converged on DFT's forces, with a negative curvature along its mode. DFT relaxations from its two sides gave the structures before and after it. Those could stop at 0.05 eV/Å, so either may be a shelf and no true minimum.", "top_above_the_reactants_eV": {"covered": {"rev-vdW-DF2": 0.39, "r²SCAN+rVV10": 0.43, "optB88-vdW": 0.39, "RPBE": 0.33, "range": "0.10 eV, 26% of their mean size (0.04 eV without RPBE)"}, "clean": {"rev-vdW-DF2": 0.24, "r²SCAN+rVV10": 0.28, "optB88-vdW": 0.24, "RPBE": 0.2}}, "top_above_the_free_molecule_eV": {"covered": {"rev-vdW-DF2": -1.06, "r²SCAN+rVV10": -1.28, "optB88-vdW": -1.05, "RPBE": -0.32, "range": "0.96 eV, 104% of their mean size (0.23 eV without RPBE)", "signs": "agree"}, "clean": {"rev-vdW-DF2": -0.87, "r²SCAN+rVV10": -1.07, "optB88-vdW": -0.89, "RPBE": -0.27}}, "top_above_the_products_eV": {"covered": {"rev-vdW-DF2": 1.24, "r²SCAN+rVV10": 1.44, "optB88-vdW": 1.21, "RPBE": 1.11, "range": "0.33 eV, 26% of their mean size (0.23 eV without RPBE)"}, "clean": {"rev-vdW-DF2": 1.44, "r²SCAN+rVV10": 1.64, "optB88-vdW": 1.41, "RPBE": 1.33}}, "reaction_energy_eV": {"covered": {"rev-vdW-DF2": -0.85, "r²SCAN+rVV10": -1.01, "optB88-vdW": -0.82, "RPBE": -0.77, "range": "0.24 eV, 28% of their mean size (0.19 eV without RPBE)", "signs": "agree"}, "clean": {"rev-vdW-DF2": -1.2, "r²SCAN+rVV10": -1.36, "optB88-vdW": -1.18, "RPBE": -1.13}}, "rise_of_the_top_from_the_clean_face_eV": {"rev-vdW-DF2": -0.19, "r²SCAN+rVV10": -0.21, "optB88-vdW": -0.17, "RPBE": -0.05, "range": "0.16 eV, 103% of their mean size (0.04 eV without RPBE)", "signs": "agree"}, "rates": {"about": "By transition-state theory, at kT/h over the highest in free energy of the top and the two sides, with no tunnelling, diffusion or count of equivalent paths. Where two fragments meet, a constant is per site, and is to be multiplied by both coverages. The adsorbate's atoms vibrate harmonically on a rigid slab, with imaginary modes and those under 50 cm⁻¹ raised to that, which understates the entropy of what is loosely bound. They leave out the layer's own vibrations and the entropy of its arrangements.", "°C": [200, 300, 400], "forward": {"rev-vdW-DF2_zero_point_change_to_the_top_eV": -0.16, "rev-vdW-DF2_prefactor_over_the_top_at_300_°C_per_s": "4.1e+12", "log10_rate_constant_per_s": {"rev-vdW-DF2": [10.1, 10.6, 10.9], "r²SCAN+rVV10": [9.6, 10.2, 10.6], "optB88-vdW": [10.1, 10.6, 10.9], "RPBE": [10.7, 11.1, 11.3], "range": [1.1, 0.9, 0.7], "range_without_RPBE": [0.5, 0.4, 0.3]}}, "backward": {"rev-vdW-DF2_zero_point_change_to_the_top_eV": -0.05, "rev-vdW-DF2_prefactor_over_the_top_at_300_°C_per_s": "2.3e+13", "log10_rate_constant_per_s": {"rev-vdW-DF2": [0.6, 2.9, 4.5], "r²SCAN+rVV10": [-1.5, 1.2, 3.0], "optB88-vdW": [0.9, 3.1, 4.7], "RPBE": [2.0, 4.1, 5.5], "range": [3.5, 2.9, 2.5], "range_without_RPBE": [2.4, 1.9, 1.7]}}, "from_the_gas": {"about": "Of an ideal gas that is trapped at every collision, and then either leaves or takes this step, on 15 sites a nm². It assumes a free way to where the path begins, which may be a ready hole in the layer, so the real chance may be orders of magnitude lower.", "collisions_per_site_and_s_at_10_Pa": [12000.0, 11000.0, 10000.0], "log10_chance_per_collision_if_the_way_in_is_free": {"rev-vdW-DF2": [0.0, 0.0, 0.0], "r²SCAN+rVV10": [0.0, 0.0, 0.0], "optB88-vdW": [0.0, 0.0, 0.0], "RPBE": [-0.1, -0.4, -0.8], "range": [0.1, 0.4, 0.8], "range_without_RPBE": [0.0, 0.0, 0.0]}}}, "in_rev-vdW-DF2": {"apart": {"HCOOH*": "O to 1 Ir", "H*": "H to 2 Ir", "HCOO*": "O to 1 Ir (×2)"}, "along_the_path": {"before": {"eV_against_the_top_on_the_structures_mesh": -0.38, "parting_O4–H5_Å": 1.02, "bonded": "O to 1 Ir"}, "top": {"eV_against_the_top_on_the_structures_mesh": 0.0, "parting_O4–H5_Å": 1.59, "bonded": "O to 1 Ir; H to 1 Ir"}, "after": {"eV_against_the_top_on_the_structures_mesh": -0.23, "parting_O4–H5_Å": 3.88, "bonded": "O to 1 Ir; H to 1 Ir"}}, "at_the_top": {"bonds_to_the_slab_Å": {"O1–Ir(s)": [2.02], "H5–Ir(s)": [1.67]}, "own_bonds_Å": {"O1–C2": 1.3, "C2–H3": 1.11, "C2–O4": 1.24}, "bader_charge_e": -0.31, "bader_charges_e": {"O1": -1.05, "C2": 1.57, "H3": 0.09, "O4": -1.08, "H5": 0.15}, "work_function_eV": {"the_layer_alone": 5.92, "with_it": 5.8}, "wavenumbers_cm-1": "106i 45 85 117 264 363 500 582 737 966 1184 1308 1373 1672 2920", "to_the_nearest_spectators_Å": ["O1–O(l) 3.11", "O4–F(l) 3.14", "C2–F(l) 3.63"], "structure_Å": "O1 0.00 0.00 1.92; C2 0.55 0.90 2.68; H3 0.79 0.49 3.68; O4 0.81 2.08 2.42; H5 -0.01 2.60 1.16; Ir(s) -0.49 0.09 -0.04; Ir(s) -1.07 2.72 -0.12; O(l) 0.45 -3.08 1.84; F(l) 1.03 5.21 2.59; F(l) 3.71 -0.60 3.65"}}, "notes": ["Some of the clean face's values are from a cell of another width."], "doubts": ["The barrier to getting through the layer from the gas has no estimate here, and may be what limits this step."], "run_times": ["a search for a fragment's layers with the learned potential PET-MAD (218 atoms): 7,757 s on 16 vCPUs (AMD EPYC).", "anneals by molecular dynamics, and relaxations with a learned potential, and not DFT (162 atoms): 133 s on one shared H100.", "relaxations with a learned potential, and not DFT (162 atoms): 2 s on one shared H100.", "rev-vdW-DF2 relaxation of a slab in our DFT code, 4 runs (162 atoms): 438 to 728 s each on 16 vCPUs (AMD EPYC).", "rev-vdW-DF2 single point on a slab in our DFT code, with a search for lower electronic states, 4 runs (162 to 167 atoms): 148 to 1,115 s each on 16 vCPUs (AMD EPYC, Intel Xeon).", "a search for a fragment's poses with the learned potential PET-MAD (125 atoms): 1,403 s on 16 vCPUs (Intel Xeon).", "a search for a step's saddles with the learned potential PET-MAD, 2 runs (125 to 167 atoms): 1,883 to 2,328 s each on 16 vCPUs (AMD EPYC, Intel Xeon).", "a search for a fragment's poses among spectators with the learned potential PET-MAD (167 atoms): 1,194 s on 16 vCPUs (AMD EPYC).", "rev-vdW-DF2 search for a saddle and its ends in our DFT code, with the learned potential PET-MAD choosing the steps (167 atoms): 10,203 s on 16 vCPUs (Intel Xeon).", "r²SCAN+rVV10 single point on a slab in our DFT code, with a search for lower electronic states, 2 runs (162 to 167 atoms): 319 to 493 s each on 16 vCPUs (AMD EPYC, Intel Xeon).", "optB88-vdW single point on a slab in our DFT code, with a search for lower electronic states, 2 runs (162 to 167 atoms): 113 to 114 s each on 16 vCPUs (AMD EPYC).", "RPBE single point on a slab in our DFT code, with a search for lower electronic states, 2 runs (162 to 167 atoms): 119 to 130 s each on 16 vCPUs (AMD EPYC).", "rev-vdW-DF2 force constants of an adsorbate by finite differences in our DFT code (167 atoms): 1,611 s on 16 vCPUs (AMD EPYC)."]}